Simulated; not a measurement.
{"formula": "VPd3", "space_group": "P6_3/mmc", "property": "orbital make-up of the electronic states", "method": {"name": "r²SCAN, with Löwdin's projections of the states", "program": "our DFT code", "known_error": "In our tests on 61 crystals, our DFT code and VASP agreed within 0.05 eV on a centre and 1 point on a share nine times in ten, but another choice of orbitals often changes a share by 10 to 60% of itself, and typically moves a centre by 0.1 eV, or by 0.3 for an early metal's d and 0.7 for a metal's p."}, "notes": ["Our DFT code projects the states on free atoms' orbitals, made orthogonal by Löwdin's method, and our own script averages over energy, so counts and shares are approximate.", "A shell's centre is the mean energy of the middle 80% of its filled states, over all its element's atoms, and its marks are the means around their 10% and 90% points. Its count includes its share of the bonds, so a formally empty shell has one too.", "Energies are from the Fermi level, and states are counted down to −12 eV, or −17 for V 3d. A shell may have gaps between its marks, so its centre is a mean and needn't be a level. Weight in a distant band can pull a mark far out, and the centre too.", "Densities of states are of both spins, and are converged to about 5%, except beside narrow peaks and in dips. Those at the Fermi level are averaged over about 0.1 eV, so beside a steep edge they take in its tail.", "The rest of the states lies in shells that aren't named, such as most elements' outer s, or in no orbital, as between the atoms. Most metals' empty p shells aren't projected on, so their neighbours' counts and shares take in part of that weight.", "The remaining notes are on the crystal's structure and ground state.", "r²SCAN can give a metal moments that are too large, or that the real one lacks, and can choose the wrong order."], "values": {"filled_shells": {"V 3d": {"electrons_per_atom": 3.7, "centre_eV": -1.95, "lower_mark_eV": -4.8, "upper_mark_eV": -0.2}, "Pd 4d": {"electrons_per_atom": 9.3, "centre_eV": -3.2, "lower_mark_eV": -5.1, "upper_mark_eV": -1.1}}, "states_at_the_fermi_level_per_eV_per_atom": 0.72, "mean_states_per_eV_per_atom_in_ranges_from_the_fermi_level": {"−1.5 to 0 eV": 1.01, "−0.3 to 0 eV": 0.69, "0 to 0.3 eV": 0.72, "0 to 1.5 eV": 0.81}, "shares_at_the_fermi_level_percent": {"V 3d": 55, "Pd 4d": 34, "the rest": 11}, "states_at_the_fermi_level_per_eV_per_atom_of_its_element": {"V 3d": 1.58, "Pd 4d": 0.32}}, "structure": {"cell": {"a": 5.474, "c": 4.478}, "sites": [["V", "2c", "1/3", "2/3", 0.25], ["Pd", "6h", 0.8313, 0.6626, 0.25]], "relaxed_in": "r²SCAN", "starting_structure": "a calculated one from the Materials Project"}, "ground_state": {"method": "r²SCAN", "program": "our DFT code", "energy_above_hull_meV_per_atom": 0, "magnetic_order": "antiferromagnetic"}, "notes_on_the_results": {"notes": ["Within 1.5 eV of the Fermi level the density of states, per eV and atom and averaged over about 0.1 eV, is highest (1.70) at −0.50 eV. It stays above half of that from −0.83 to −0.33 eV. Within 1.5 eV of the Fermi level it is lowest (0.51) at +0.95 eV."]}, "run_times": {"this_property": ["Our DFT code, r²SCAN single point with density of states (8 atoms, 8×8×8 k-mesh, 2,940-point k-mesh for the density of states, spin-polarised): 57 s on 16 vCPUs (AMD EPYC)."]}}